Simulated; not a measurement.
{"series": "Adatoms on two layers of pseudomorphic Pd on Mo(110)", "what_changes": "the adatom", "about": "These values are gathered from the members' own records, and the series may have further members that aren't given here. A pair of members is compared in the methods that have both. The methods disagree on it if two put it in opposite orders, each by more than any stated margin, and it's otherwise too close to tell if one is within that margin. Signs are counted likewise. A percentage is null where the mean size is within the margin. Agreement between methods doesn't show that they're right.", "quantities": [{"quantity": "barrier for hopping, in the easiest direction, in eV", "methods_and_checks": ["Plane-wave PAW in the DFT code. Sites and paths were searched on a learned potential that was corrected to each member's first method, and were converged in every semilocal one, while any hybrid's values are single points. A barrier for hopping is the highest saddle on the lowest route that was found from the adatom's lowest site to a copy of it, less that site's energy. On flat faces, mostly of metals, r²SCAN+rVV10's barriers have a median error of 26% against 87 measurements, which misses our mark of 20%. No strained, capped, alloyed or partly covered metal was among them."], "members": [{"member": "Co", "note": "Its own record lists a doubt.", "r²SCAN+rVV10": 0.64, "PBEsol": 0.792, "RPBE": 0.613}, {"member": "Cu", "note": "Its own record lists a doubt.", "r²SCAN+rVV10": 0.488, "PBEsol": 0.54, "RPBE": 0.417}, {"member": "Ru", "note": "Its own record lists a doubt, and the adatom is only metastable on the surface. A rearranged structure has an adsorption energy of -4.73 eV in r²SCAN+rVV10.", "r²SCAN+rVV10": 0.781, "PBEsol": 0.82, "RPBE": 0.688}, {"member": "Pd", "note": "Its own record lists a doubt.", "r²SCAN+rVV10": 0.461, "PBEsol": 0.526, "RPBE": 0.396}], "agreement": {"margin": 0.02, "all methods": {"on_each_member's_sign": {"agree": 4, "disagree": 0}, "on_each_pair's_order": {"agree": 5, "disagree": 0, "too_close_to_tell": 1}}, "PBEsol against r²SCAN+rVV10": {"on_each_member's_sign": {"agree": 4, "disagree": 0}, "on_each_pair's_order": {"agree": 5, "disagree": 0, "too_close_to_tell": 1}, "mean_difference": 0.077, "mean_absolute_difference_as_percent_of_the_mean_size": 13.0, "mean_absolute_difference_in_changes_between_members_as_percent_of_their_mean_size": 31.7}, "RPBE against r²SCAN+rVV10": {"on_each_member's_sign": {"agree": 4, "disagree": 0}, "on_each_pair's_order": {"agree": 6, "disagree": 0}, "mean_difference": -0.064, "mean_absolute_difference_as_percent_of_the_mean_size": 10.8, "mean_absolute_difference_in_changes_between_members_as_percent_of_their_mean_size": 18.3}}}, {"quantity": "barrier for exchange with a surface atom, in eV", "methods_and_checks": ["Plane-wave PAW in the DFT code. Sites and paths were searched on a learned potential that was corrected to each member's first method, and were converged in every semilocal one, while any hybrid's values are single points. In an exchange the adatom takes a surface atom's place, and that atom becomes the adatom. On flat faces, mostly of metals, r²SCAN+rVV10's barriers have a median error of 26% against 87 measurements, which misses our mark of 20%. No strained, capped, alloyed or partly covered metal was among them."], "members": [{"member": "Co", "note": "Its own record lists a doubt.", "r²SCAN+rVV10": 0.678, "PBEsol": 0.524, "RPBE": 0.706}, {"member": "Cu", "note": "Its own record lists a doubt.", "r²SCAN+rVV10": 0.815, "PBEsol": 0.935, "RPBE": 0.982}, {"member": "Ru", "note": "Its own record lists a doubt, and the adatom is only metastable on the surface. A rearranged structure has an adsorption energy of -4.73 eV in r²SCAN+rVV10.", "r²SCAN+rVV10": 0.701, "PBEsol": 0.491, "RPBE": 0.698}, {"member": "Pd", "note": "Its own record lists a doubt.", "r²SCAN+rVV10": 0.988, "PBEsol": 1.041, "RPBE": 1.048}], "agreement": {"margin": 0.02, "all methods": {"on_each_member's_sign": {"agree": 4, "disagree": 0}, "on_each_pair's_order": {"agree": 5, "disagree": 1}}, "PBEsol against r²SCAN+rVV10": {"on_each_member's_sign": {"agree": 4, "disagree": 0}, "on_each_pair's_order": {"agree": 5, "disagree": 1}, "mean_difference": -0.0477, "mean_absolute_difference_as_percent_of_the_mean_size": 16.9, "mean_absolute_difference_in_changes_between_members_as_percent_of_their_mean_size": 114.7}, "RPBE against r²SCAN+rVV10": {"on_each_member's_sign": {"agree": 4, "disagree": 0}, "on_each_pair's_order": {"agree": 5, "disagree": 0, "too_close_to_tell": 1}, "mean_difference": 0.063, "mean_absolute_difference_as_percent_of_the_mean_size": 8.1, "mean_absolute_difference_in_changes_between_members_as_percent_of_their_mean_size": 51.9}}}, {"quantity": "adsorption energy, in eV", "methods_and_checks": ["Plane-wave PAW in the DFT code. Sites and paths were searched on a learned potential that was corrected to each member's first method, and were converged in every semilocal one, while any hybrid's values are single points. An adsorption energy is from the clean slab and the free atom, and is negative where the atom binds. Against 26 measured adsorption energies of metal atoms, nearly all on metals, r²SCAN+rVV10's median error is 26% (0.53 eV; always guessing the measured median gives 15%), and it binds too strongly in 21. That misses our mark of 10%."], "members": [{"member": "Co", "note": "Its own record lists a doubt.", "r²SCAN+rVV10": -4.029, "PBEsol": -4.475, "RPBE": -3.246}, {"member": "Cu", "note": "Its own record lists a doubt.", "r²SCAN+rVV10": -3.579, "PBEsol": -3.592, "RPBE": -2.647}, {"member": "Mo", "note": "Its own record lists a doubt, and the adatom is only metastable on the surface. A rearranged structure has an adsorption energy of -4.73 eV in r²SCAN+rVV10.", "r²SCAN+rVV10": -4.036, "PBEsol": -5.159, "RPBE": -3.648}, {"member": "Ru", "note": "Its own record lists a doubt, and the adatom is only metastable on the surface. A rearranged structure has an adsorption energy of -4.73 eV in r²SCAN+rVV10.", "r²SCAN+rVV10": -4.52, "PBEsol": -5.164, "RPBE": -3.725}, {"member": "Pd", "note": "Its own record lists a doubt.", "r²SCAN+rVV10": -3.474, "PBEsol": -3.532, "RPBE": -2.413}, {"member": "W", "note": "Its own record lists a doubt, and the adatom is only metastable on the surface. A rearranged structure has an adsorption energy of -7.16 eV in r²SCAN+rVV10.", "r²SCAN+rVV10": -5.938, "PBEsol": -6.868, "RPBE": -5.27}], "agreement": {"margin": 0.02, "all methods": {"on_each_member's_sign": {"agree": 6, "disagree": 0}, "on_each_pair's_order": {"agree": 13, "disagree": 0, "too_close_to_tell": 2}}, "PBEsol against r²SCAN+rVV10": {"on_each_member's_sign": {"agree": 6, "disagree": 0}, "on_each_pair's_order": {"agree": 13, "disagree": 0, "too_close_to_tell": 2}, "mean_difference": -0.536, "mean_absolute_difference_as_percent_of_the_mean_size": 12.6, "mean_absolute_difference_in_changes_between_members_as_percent_of_their_mean_size": 55.2}, "RPBE against r²SCAN+rVV10": {"on_each_member's_sign": {"agree": 6, "disagree": 0}, "on_each_pair's_order": {"agree": 14, "disagree": 0, "too_close_to_tell": 1}, "mean_difference": 0.771, "mean_absolute_difference_as_percent_of_the_mean_size": 18.1, "mean_absolute_difference_in_changes_between_members_as_percent_of_their_mean_size": 27.5}}}]}